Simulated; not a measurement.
{"formula": "RhCu2Al7", "space_group": "P4/mnc", "property": "optical response and colour of a metal", "method": {"name": "r²SCAN", "program": "dft", "known_error": "In our tests on 21 metals, its reflectance near 633 nm missed the measured one by 4 percentage points in the median, but by 19 to 28 in copper, TiN and AuAl₂, and in an earlier test by 38 in VN."}, "notes": ["The spectrum is that of independent particles, without local fields or spin–orbit coupling. The free electrons' damping isn't calculated, but taken as 0.1 eV. The transitions between bands are smeared by 0.1 eV, and their lifetimes, which would smooth peaks and dips, are left out.", "A reflectance is a flat surface's at normal incidence, and the colour is that of its mirror reflection in daylight. They and ε are means over polarisations. The film is free-standing and has that mean ε, and the sunlight is AM1.5G. The sphere is far smaller than the wavelength, and a value for a range is a mean over photon energy.", "r²SCAN puts the filled d bands of Cu too high, so any transitions from them begin too low, in a true metal by some tenths of an eV.", "The lowest plasmon is taken as the first energy at which ε₁ rises through zero with an ε₂ under 2, or under 5 if that zero is sharp. The strongest peak of energy loss can lie far higher. Over 8 eV ε₁ often grazes zero, so the plasmon can be many eV wide, and another zero could have counted. Its energy hasn't been tested against measurement."], "values": {"unscreened_plasma_energy_of_free_electrons_eV": 3.5, "least_unscreened_plasma_energy_over_polarisations_eV": 2.85, "polarisation_of_plasmon_and_onset": "across c", "lowest_plasmon_eV": 16.86, "interband_onset_eV": null, "reflectance_percent": {"450 nm": 66, "550 nm": 63, "633 nm": 61, "650 nm": 61}, "permittivity_at_633_nm": {"ε1": 3.3, "ε2": 36}, "interband_ε2": {"0.5 eV": 71, "0.75 eV": 54, "1 eV": 38, "1.25 eV": 41, "1.5 eV": 36, "2 eV": 36, "3 eV": 21, "5 eV": 6.5}, "colour_CIELAB": {"L*": 83, "a*": 1, "b*": -3, "C*": 3}, "sunlight_absorbed_by_an_opaque_piece_percent": 36, "daylight_through_a_10_nm_film_percent": 12, "width_of_hyperbolic_range_eV": 0.0, "absorption_of_a_small_sphere_in_water_um2_per_um3": {"400 to 700 nm": 8.5, "700 to 1350 nm": 3.8}, "mean_interband_ε2_from_800_to_2500_nm": 46}, "structure": {"cell": {"a": 6.373, "c": 14.751}, "sites": [["Rh", "4e", 0, 0, 0.2024], ["Cu", "8h", 0.2317, 0.4055, 0], ["Al", "4e", 0, 0, 0.3726], ["Al", "8g", 0.351, 0.851, 0.25], ["Al", "16i", 0.0864, 0.699, 0.0973]], "relaxed_in": "r²SCAN", "starting_structure": "a calculated one from the Materials Project"}, "ground_state": {"method": "r²SCAN", "program": "dft", "energy_above_hull_meV_per_atom": 9, "magnetic_order": "none"}, "notes_on_the_results": {"notes": ["The free electrons' plasma energy is 3.50 eV (3.8 across c and 2.8 along c). The plasmon is given for light polarised across c, where the crystal conducts best. That polarisation's ε₁ first rises through zero at 1.02 eV, but with an ε₂ of 30 that is too damped to count as a plasmon. The lowest zero that is sharp, or has little loss, is the plasmon at 16.86 eV.", "For light polarised across c, the ε₂ of the transitions between bands is already over 1 at 0.3 eV, the lowest energy that is looked at, so no onset is given. A clear window, in which it stays under 1 just above the plasmon, is looked for only where the plasmon lies under 5 eV.", "At 633 nm, by axis, ε is 7.5 + 33i across c and −5.0 + 42i along c. Depending on the polarisation, it reflects 58% across c and 67% along c, a contrast of 8 points by the unrounded values.", "The absorption of a small sphere of it in water has no strong, clear peak between 0.5 and 5 eV, but rises to 76 μm² per μm³ by 5 eV. The sphere's plasmon needs ε₁ near −3.5 and a small ε₂.", "From 1.34 eV to 2.40 eV, ε₁ is negative for one polarisation and positive for another, and that is the widest of several such stretches. But to count as hyperbolic it has to be larger in size than ε₂ in both, and no such range is 0.05 eV wide. Within that stretch it comes nearest at 2.02 eV, where ε is 6.0 + 34i across c and −7.2 + 42i along c."]}, "run_times": {"this_property": ["r²SCAN single point with independent-particle optics (40 atoms, 100 k-points, 50-point k-mesh for the optics, 356 bands, k·p interpolation between the k-points): 4.2 min on 4 vCPUs (Intel Xeon 6975P-C)."]}}